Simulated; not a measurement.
{"conductor": "WSi2 (C11b)", "fault": "antiphase boundary on (1 0 0), with the vector 1/3[0 0 1]", "series": ["Planar faults in WSi2 (C11b)", "The antiphase boundary on (1 0 0), with the vector 1/3[0 0 1], in C11b conductors"], "method_of_the_energies": "Plane-wave PAW DFT in our DFT code, at 0 K, without vibrations or spin–orbit coupling. The periodic cell has 66 atoms, and two faults about 18 Å apart, which an inversion makes alike. r²SCAN relaxed its atoms (to 0.015 eV/Å, on a coarser mesh, and without the program's test for saddles) and its third vector. The energies are single points on a mesh of 484 k-points in the whole zone, in 2 layers along the normal, with a Gaussian smearing of 0.15 eV extrapolated to none, and with the search for lower electronic states on. Those in PBEsol and RPBE are on r²SCAN's structures, scaled evenly to each method's own bulk volume. The plane waves fade out smoothly around 450 eV in r²SCAN, 450 eV in PBEsol and 450 eV in RPBE. The fault's energy is the excess over the perfect crystal, on the same k-points in the plane, so that much of their error cancels.", "method_of_the_resistance": "Landauer transmission at zero bias between two semi-infinite perfect crystals, from plane-wave PAW DFT in our DFT code, in r²SCAN, PBEsol, LAK (the meta-GGA of Lebeda, Aschebrock and Kümmel) and PBEsol+SOC (with spin–orbit coupling), all on one structure. The junction's potential comes from a slab of 132 atoms, with about 25 Å or more of each crystal, k-points that span 38 Å or more, a Gaussian smearing of 0.1 eV and no search for lower electronic states. The program then solved that slab again with Fermi–Dirac occupations at 300 K, on k-points that it chose for an error of 2% in the resistance (448 inequivalent ones in r²SCAN, where the table of runs counts the first run's). Each crystal's potential comes from a bulk run of its own. The plane waves fade out smoothly around 330 eV in r²SCAN, 330 eV in PBEsol, 570 eV in LAK and 330 eV in PBEsol+SOC. The conductance per area, G, is averaged over the electrons' energies at 300 K, with the atoms at rest, and is summed over 639 inequivalent k-points in r²SCAN, which the program refined. With G₁ and G₂ the perfect crystals' ballistic conductances, the specific resistance is 1/G − (1/G₁ + 1/G₂)/2, a formula that takes the arriving electrons' directions to be randomised. 1 fΩ m² is 10⁻¹⁵ Ω m². The junction is one fault of the periodic cell, cut midway to the next on each side, and not relaxed again.", "structure_found_by": "The crystal above a plane was moved by the vector. r²SCAN relaxed that from a shaken start, in its smallest repeat. So it's the sharp fault, with no search for a wider or rebuilt one.", "tests": "For four faults in Cu, Ru and NiAl, a cell about 1.5 times as long, on finer meshes, changed the energy by under 1% and the resistance by under 3%. On 15 ordered grain boundaries in 11 conductors, 25 Å of each crystal in the slab changed the resistance by at most 0.5%. As a second code, SIESTA with TBtrans repeated 21 of our smaller general boundaries and faults in PBEsol, on the same structures and by the same formula. Of those, 9 had guests, and all were drawn at random. Our DFT code's whole resistance differed from SIESTA's by a median 0.9%, and by at most 19%.", "lab_check": "We found no usable measurement of the resistance of a boundary or fault in such a compound. On elemental metals' clean boundaries this method missed its lab check, as in earlier studies, since real polycrystals resisted up to several times as much. These energies haven't been compared with measurements.", "geometry": {"r²SCAN_lattice_constants_A": [3.212, 3.212, 7.804], "further_slide_as_it_relaxed_A": 0.2}, "doubts": ["Some of these results are doubtful; see the notes after them."], "energy_J_m2": {"r²SCAN": 2.399, "PBEsol": 2.234, "RPBE": 2.092}, "resistance": {"r²SCAN": {"specific_resistance_fOhm_m2": 8.26, "conductance_per_fOhm_m2": 0.0626, "perfect_crystal's_ballistic_conductance_per_fOhm_m2": 0.13, "percent_of_channels_reflected": 51.7, "program's_estimate_of_the_k_sum's_error_in_the_conductance_percent": 1.3}, "PBEsol": {"specific_resistance_fOhm_m2": 7.44, "conductance_per_fOhm_m2": 0.06745, "perfect_crystal's_ballistic_conductance_per_fOhm_m2": 0.135, "percent_of_channels_reflected": 50.2, "program's_estimate_of_the_k_sum's_error_in_the_conductance_percent": 1.2}, "LAK": {"specific_resistance_fOhm_m2": 8.0, "conductance_per_fOhm_m2": 0.06285, "perfect_crystal's_ballistic_conductance_per_fOhm_m2": 0.126, "percent_of_channels_reflected": 50.3, "program's_estimate_of_the_k_sum's_error_in_the_conductance_percent": 1.4}, "PBEsol+SOC": {"specific_resistance_fOhm_m2": 8.56, "conductance_per_fOhm_m2": 0.0618, "perfect_crystal's_ballistic_conductance_per_fOhm_m2": 0.131, "percent_of_channels_reflected": 52.9, "program's_estimate_of_the_k_sum's_error_in_the_conductance_percent": 1.6}}, "its_range_across_methods_as_percent_of_their_mean": 13.9, "resistivity_that_one_such_fault_across_a_line_every_10_nm_would_add_uOhm_cm": {"r²SCAN": 82.6, "PBEsol": 74.4, "LAK": 80.0, "PBEsol+SOC": 85.6}, "copper_by_the_same_methods": {"of": "the mean of six asymmetric high-angle grain boundaries", "specific_resistance_fOhm_m2": {"r²SCAN": 0.185, "PBEsol": 0.184, "LAK": 0.19}, "this_one's_over_that": {"r²SCAN": 45, "PBEsol": 40, "LAK": 42}}, "the_fault": {"about": "In r²SCAN, against the perfect crystal with as many atoms. An atom is disturbed if its dozen or so nearest neighbours lie, as a root mean square, over 0.26 Å from their places on either side, where one of the wrong element counts as missing.", "repeat's_area_A2": 25.1, "excess_volume_A3_per_A2": 0.12, "disturbed_atoms_per_nm2": 39.9, "thickness_of_their_layer_A": 4.9, "change_in_pairs_within_2.92_A_per_nm2": {"Si–Si": 8.0, "Si–W": -16.0, "W–W": 0.0}, "shortest_distances_A": {"Si–Si": {"here": 2.54, "in_the_bulk": 2.58}, "Si–W": {"here": 2.48, "in_the_bulk": 2.61}, "W–W": {"here": 3.0, "in_the_bulk": 3.21}}, "roomiest_hole's_distance_to_its_atoms_A": {"here": 1.84, "in_the_bulk": 1.74}}, "structure": {"repeat_in_the_plane_A": [[3.2116, 0.0, 0.0], [0.0, 7.8037, 0.0]], "lower_crystal": {"fills_the_heights_below_A": -0.803, "vectors_A": [[3.2116, 0.0, 0.0], [0.0, 7.8037, 0.0], [-1.6058, -3.9018, 1.6058]], "atoms_A": [["W", 3.212, 7.804, 0.0], ["Si", 3.212, 5.191, 0.0], ["Si", 3.212, 2.613, 0.0]]}, "atoms_between_A": [["Si", 0.0, 5.191, 0.0], ["W", 0.0, 0.0, 0.0], ["Si", 0.0, 2.613, 0.0], ["W", 1.606, 3.902, 1.602], ["Si", 1.606, 6.516, 1.608], ["Si", 1.606, 1.29, 1.609], ["Si", 0.0, 5.196, 3.206], ["Si", 0.0, 2.611, 3.212], ["W", 0.0, 0.001, 3.221], ["W", 1.606, 3.902, 4.789], ["Si", 1.606, 1.287, 4.824], ["Si", 1.606, 6.518, 4.828], ["Si", 0.0, 2.598, 6.382], ["Si", 0.0, 5.204, 6.426], ["W", 0.0, 0.017, 6.467], ["W", 1.606, 3.873, 7.881], ["Si", 1.606, 6.352, 8.031], ["Si", 1.606, 1.363, 8.116], ["Si", 0.0, 0.095, 9.665], ["Si", 0.0, 2.913, 9.754], ["W", 0.0, 5.391, 9.904], ["W", 1.605, 1.444, 11.316], ["Si", 1.606, 4.06, 11.359], ["Si", 1.606, 6.666, 11.402], ["Si", 0.0, 2.746, 12.955], ["Si", 0.0, 0.174, 12.96], ["W", 0.0, 5.362, 12.995], ["W", 1.606, 1.459, 14.563], ["Si", 1.606, 6.653, 14.571], ["Si", 1.606, 4.068, 14.578], ["Si", 0.0, 0.169, 16.175], ["Si", 0.0, 2.748, 16.176], ["W", 0.0, 5.361, 16.181], ["Si", 1.606, 6.65, 17.783], ["W", 1.606, 1.459, 17.784], ["Si", 1.606, 4.072, 17.784]], "upper_crystal": {"fills_the_heights_above_A": 18.587, "vectors_A": [[3.2116, 0.0, 0.0], [0.0, 7.8037, 0.0], [-1.6058, -3.9018, 1.6058]], "atoms_A": [["W", 1.606, 1.459, 17.784], ["Si", 1.606, -1.154, 17.784], ["Si", 1.606, -3.731, 17.784]]}}, "notes_on_the_results": {"doubts": ["In r²SCAN, PBEsol, LAK and PBEsol+SOC: a crystal has few channels. "]}, "run_times": ["r²SCAN relaxation of the bulk, in our DFT code (3 atoms): 50 s on 16 vCPUs (AMD EPYC).", "r²SCAN relaxation of the faulted cell, in our DFT code (66 atoms): 10 s on one H200.", "r²SCAN single points of the grains' perfect crystals, in our DFT code, 2 runs (3 atoms): 7 to 12 s each on one H200.", "r²SCAN single point of the bicrystal, in our DFT code (66 atoms): 31 s on one H200.", "PBEsol relaxation of the bulk, in our DFT code (3 atoms): 18 s on one H200.", "PBEsol single point of the bicrystal, in our DFT code (66 atoms): 25 s on one H200.", "PBEsol single points of the grains' perfect crystals, in our DFT code (3 atoms): 20 s on one H200.", "RPBE relaxation of the bulk, in our DFT code (3 atoms): 15 s on one H200.", "RPBE single point of the bicrystal, in our DFT code (66 atoms): 26 s on one H100.", "RPBE single points of the grains' perfect crystals, in our DFT code (3 atoms): 15 s on one H200.", "r²SCAN transmission in our DFT code (132 atoms): 155 s on one H200.", "PBEsol transmission in our DFT code (132 atoms): 213 s on one H200.", "LAK transmission in our DFT code (132 atoms): 1,015 s on one H100.", "PBEsol+SOC transmission in our DFT code (132 atoms): 4,589 s on one H200."]}